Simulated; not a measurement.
{"material": "Ti₃SiC₂ on SiGe(110)", "family": "metallic compounds on silicon and germanium", "design": {"semiconductor": "SiGe", "face": "(110)", "contact": "Ti3SiC2"}, "name": "Ti₃SiC₂ on SiGe(110)", "semiconductor": "SiGe", "semiconductor_face": "(110)", "contact": "Ti3SiC2", "contact_structure": "MAX phase", "contact_space_group": "P6_3/mmc", "spin": "none, so any magnetic order is left out", "terminating_element": null, "segregated_element": null, "method": "Periodic cells of alternating semiconductor and contact, each with two interfaces and its own orientation of the contact, which takes the strain. The learned potential PET-MAD chose each cell's endings and arrangement. Our DFT code then relaxed all but the semiconductor's middle in r²SCAN (PAW, 480 eV). A barrier joins r²SCAN's Fermi level to the bulk's HSE06 band edges through the electrostatic potential in that middle, with spin–orbit coupling in the valence edge. It and the interface energy are means of the cell's two interfaces. The interface energy is against the bulk semiconductor and the strained contact, whose strain energy is the learned potential's, at the chemical potentials given, which are in the middle of any range that is left free, and against the pure element for any added atoms. That with no reservoir has each cell at the potentials that favour it least, of those that the two crystals allow. A relaxation has settled once its forces are under 0.12 eV/Å and the next step promises under 0.03 eV, or once they are under 0.35 eV/Å and two steps have gained under 0.03 eV.", "check_against_measurements": {"summary": "This method failed its comparison with measurements on such contacts. Against published barriers of 12 compound contacts on Si and Ge, half of them sputtered nitrides and most with one reading, it was 0.30 eV off (root mean square). The difference between two contacts was 0.36 eV off, which is worse than the 0.26 eV of predicting none, and had the right sign in only 7 of 18 pairs that differ by 0.2 eV or more. Three of the nitrides, including the worst miss, had an amorphous layer at the interface, which the calculation lacks, but it fails without them too. SiGe and interface energies are unchecked. So these values are this method's, and aren't known to be a real contact's.", "properties": {}}, "notes": ["every interface is clean and at 0 K; the search lets the outer 3 to 4 Å of each crystal mix, which for a reactive metal can take up most or all of the contact, as that may be only 11 Å thick", "the search is short and can miss the lowest arrangement, and the barriers have no image lowering or band bending", "the k-mesh is shifted to leave out the zone's centre, so states at a band's very edge aren't sampled; a negative barrier means that the Fermi level lies in the band, and its size is rough", "VASP supplied the band edges' small steps from the k-mesh to the true extrema, and the spin–orbit shift", "SiGe is an ordered crystal, which stands for the alloy with equal parts"], "electron_barrier_eV": 0.61, "hole_barrier_eV": 0.42, "hse06_band_gap_eV": 1.03, "interface_energy_J_per_m2": 0.85, "interface_energy_with_no_reservoir_J_per_m2": 1.81, "values_are": "means over the cells", "cells_without_a_result": 0, "barrier_standard_error_eV": 0.08, "barrier_standard_error_is": "from the 0.14 eV by which such a contact's cells usually scatter", "chemical_potentials_against_the_elements_eV": {"Si": 0.01, "Ge": 0.01, "Ti": -0.97, "C": -1.47}, "cells": [{"contact_face": "(0001)", "contact_strains_percent": [4.4, 2.3], "area_angstrom2": 87.0, "formula": "C40Ge52Si72Ti70", "electron_barrier_eV": 0.64, "hole_barrier_eV": 0.39, "interface_energy_J_per_m2": 0.82, "k_mesh": [6, 2, 1], "largest_force_eV_per_angstrom": 0.098, "relaxation_settled": true, "thickest_mixed_layer_angstrom": 0.0, "contact_atoms": 130, "contact_atoms_over_3.6_angstrom_from_the_semiconductors": 97, "structure_from_the_learned_potential": {"lattice_angstrom": [[0.0, 5.545, 0.0], [-15.682, 0.0, 0.0], [-5.509, 0.085, 45.076]], "species": ["Ti", "Ti", "Ti", "Ti", "Ti", "Ti", "Ti", "Ti", "Ti", "Ti", "C", "C", "C", "C", "C", "C", "C", "C", "C", "C", "Ti", "Ti", "Ti", "Ti", "Ti", "Ti", "Ti", "Ti", "Ti", "Ti", "Ge", "Ge", "Si", "Si", "Si", "Si", "Ge", "Ge", "Si", "Ge", "Si", "Ge", "Ge", "Ge", "Si", "Si", "Si", "Si", "Ge", "Ge", "Si", "Si", "Ge", "Ge", "Si", "Si", "Si", "Si", "Ge", "Ge", "Ge", "Ge", "Si", "Si", "Si", "Si", "Ge", "Ge", "Ge", "Ge", "Si", "Si", "Si", "Si", "Ge", "Ge", "Ge", "Ge", "Si", "Si", "Si", "Si", "Ge", "Ge", "Ge", "Ge", "Si", "Si", "Si", "Si", "Ge", "Ge", "Ge", "Ge", "Si", "Si", "Si", "Si", "Ge", "Ge", "Ge", "Ge", "Si", "Si", "Si", "Si", "Ge", "Ge", "Ge", "Ge", "Ge", "Ge", "Si", "Si", "Ge", "Ge", "Si", "Si", "Si", "Si", "Ge", "Ge", "Si", "Si", "Ge", "Ge", "Ge", "Ge", "Si", "Si", "Si", "Si", "Ge", "Ge", "Ti", "Ti", "Ti", "Ti", "Ti", "Ti", "Ti", "Ti", "Ti", "Ti", "C", "C", "C", "C", "C", "C", "C", "C", "C", "C", "Ti", "Ti", "Ti", "Ti", "Ti", "Ti", "Ti", "Ti", "Ti", "Ti", "Si", "Si", "Si", "Si", "Si", "Si", "Si", "Si", "Si", "Si", "Ti", "Ti", "Ti", "Ti", "Ti", "Ti", "Ti", "Ti", "Ti", "Ti", "C", "C", "C", "C", "C", "C", "C", "C", "C", "C", "Ti", "Ti", "Ti", "Ti", "Ti", "Ti", "Ti", "Ti", "Ti", "Ti", "C", "C", "C", "C", "C", "C", "C", "C", "C", "C", "Ti", "Ti", "Ti", "Ti", "Ti", "Ti", "Ti", "Ti", "Ti", "Ti", "Si", "Si", "Si", "Si", "Si", "Si", "Si", "Si", "Si", "Si"], "cartesian_positions_angstrom": [[-8.61, 2.452, -16.277], [-14.886, 2.453, -16.275], [-10.199, 5.274, -16.255], [-11.749, 2.501, -16.303], [-13.301, 5.272, -16.25], [-7.014, 5.267, -16.265], [-0.799, 5.268, -16.265], [-5.478, 2.463, -16.227], [-2.336, 2.463, -16.226], [-3.907, 5.216, -16.189], [-14.89, 4.351, -15.151], [-8.61, 4.351, -15.153], [-10.2, 1.584, -15.148], [-11.749, 4.322, -15.136], [-13.299, 1.585, -15.146], [-7.058, 1.522, -15.076], [-0.757, 1.522, -15.075], [-5.476, 4.326, -15.059], [-2.34, 4.326, -15.059], [-3.908, 1.512, -15.015], [-7.065, 3.395, -14.063], [-0.754, 3.394, -14.063], [-10.153, 3.446, -14.01], [-13.347, 3.444, -14.008], [-8.656, 0.627, -13.987], [-14.842, 0.627, -13.984], [-3.909, 3.337, -13.936], [-11.751, 0.64, -13.938], [-5.507, 0.637, -13.904], [-2.309, 0.638, -13.904], [-0.218, 4.65, -11.99], [-7.594, 4.649, -11.987], [-10.526, 1.982, -11.946], [-12.987, 1.976, -11.942], [-5.744, 2.848, -11.906], [-2.075, 2.848, -11.905], [-11.753, 4.196, -11.887], [-3.906, 4.615, -11.766], [-0.035, 0.069, -9.846], [-5.878, 1.557, -9.835], [-7.795, 0.071, -9.847], [-1.95, 1.556, -9.834], [-13.64, 1.234, -9.776], [-9.87, 1.236, -9.78], [-3.915, 0.184, -9.722], [-11.755, 5.285, -9.731], [-9.778, 2.71, -7.875], [-13.736, 2.711, -7.875], [-7.843, 4.178, -7.892], [-15.669, 4.178, -7.89], [-5.87, 2.848, -7.832], [-1.962, 2.849, -7.832], [-3.915, 4.24, -7.821], [-11.756, 4.02, -7.761], [-11.76, -0.015, -5.889], [-7.837, -0.012, -5.897], [-3.919, 0.041, -5.856], [0.0, -0.011, -5.897], [-13.731, 1.37, -5.882], [-9.784, 1.369, -5.882], [-5.887, 1.408, -5.896], [-1.948, 1.408, -5.896], [-9.802, 2.772, -3.921], [-5.881, 2.772, -3.921], [-1.96, 2.772, -3.921], [-13.722, 2.772, -3.921], [-11.762, 4.158, -3.921], [-7.841, 4.158, -3.921], [-3.921, 4.158, -3.921], [0.0, 4.158, -3.921], [-7.841, 0.0, -1.96], [-3.921, 0.0, -1.96], [0.0, 0.0, -1.96], [-11.762, 0.0, -1.96], [-9.802, 1.386, -1.96], [-5.881, 1.386, -1.96], [-1.96, 1.386, -1.96], [-13.722, 1.386, -1.96], [-5.881, 2.772, 0.0], [-1.96, 2.772, 0.0], [-13.722, 2.772, 0.0], [-9.802, 2.772, 0.0], [-7.841, 4.158, 0.0], [-3.921, 4.158, 0.0], [0.0, 4.158, 0.0], [-11.762, 4.158, 0.0], [-3.921, 0.0, 1.96], [0.0, 0.0, 1.96], [-11.762, 0.0, 1.96], [-7.841, 0.0, 1.96], [-5.881, 1.386, 1.96], [-1.96, 1.386, 1.96], [-13.722, 1.386, 1.96], [-9.802, 1.386, 1.96], [-1.96, 2.772, 3.921], [-13.722, 2.772, 3.921], [-9.802, 2.772, 3.921], [-5.881, 2.772, 3.921], [-3.921, 4.158, 3.921], [0.0, 4.158, 3.921], [-11.762, 4.158, 3.921], [-7.841, 4.158, 3.921], [-0.004, 0.033, 5.861], [-11.771, -0.011, 5.895], [-7.845, -0.012, 5.885], [-3.919, -0.011, 5.894], [-1.968, 1.407, 5.898], [-13.719, 1.407, 5.898], [-9.819, 1.368, 5.879], [-5.868, 1.368, 5.879], [-7.848, 4.026, 7.758], [-15.687, 4.23, 7.829], [-13.734, 2.834, 7.844], [-1.96, 2.833, 7.844], [-11.761, 4.17, 7.883], [-3.931, 4.17, 7.881], [-5.871, 2.717, 7.863], [-9.825, 2.715, 7.864], [-15.691, 0.175, 9.733], [-7.85, 5.301, 9.724], [-5.963, 1.243, 9.762], [-9.734, 1.244, 9.765], [-3.908, 5.596, 9.838], [-11.79, 5.595, 9.842], [-13.712, 1.533, 9.849], [-1.984, 1.534, 9.85], [-15.678, 4.58, 11.754], [-7.847, 4.199, 11.868], [-13.82, 2.828, 11.92], [-1.873, 2.83, 11.921], [-9.096, 1.99, 11.934], [-6.591, 1.992, 11.933], [-3.786, 4.627, 11.98], [-11.903, 4.622, 11.983], [-7.845, 0.703, 13.895], [-14.118, 0.72, 13.937], [-1.583, 0.727, 13.941], [-10.986, 0.733, 13.963], [-15.691, 3.416, 13.961], [-4.708, 0.729, 13.964], [-9.48, 3.525, 13.953], [-6.217, 3.53, 13.95], [-3.124, 3.473, 14.077], [-12.569, 3.478, 14.081], [-7.846, 2.594, 15.04], [-6.267, 5.365, 15.049], [-9.431, 5.361, 15.054], [-15.686, 5.324, 15.08], [-10.991, 2.561, 15.094], [-4.698, 2.558, 15.097], [-3.13, 5.354, 15.129], [-12.568, 5.348, 15.134], [-1.575, 2.529, 15.169], [-14.134, 2.534, 15.161], [-7.86, 4.418, 16.207], [-9.381, 1.65, 16.212], [-6.295, 1.68, 16.213], [-15.691, 1.631, 16.26], [-1.566, 4.414, 16.238], [-14.127, 4.402, 16.259], [-12.574, 1.61, 16.272], [-3.143, 1.608, 16.306], [-10.983, 4.46, 16.265], [-4.704, 4.435, 16.244], [-9.535, 3.382, 18.202], [-7.706, 0.626, 18.197], [-12.396, 3.389, 18.218], [-10.94, 0.882, 18.211], [-15.72, 3.624, 18.229], [-14.285, 0.591, 18.23], [-3.18, 3.448, 18.221], [-1.435, 0.605, 18.23], [-6.276, 3.602, 18.201], [-4.875, 0.66, 18.211], [-7.853, 4.409, 20.193], [-6.283, 1.663, 20.202], [-10.974, 4.434, 20.186], [-9.393, 1.638, 20.199], [-14.106, 4.399, 20.198], [-12.559, 1.631, 20.187], [-1.582, 4.412, 20.219], [-15.688, 1.656, 20.201], [-4.711, 4.42, 20.202], [-3.144, 1.627, 20.157], [-7.843, 2.57, 21.276], [-6.285, 5.342, 21.277], [-10.979, 2.565, 21.266], [-9.41, 5.336, 21.269], [-14.115, 2.559, 21.271], [-12.544, 5.335, 21.265], [-1.584, 2.556, 21.266], [-15.681, 5.337, 21.283], [-4.704, 2.56, 21.262], [-3.147, 5.344, 21.271], [-9.417, 3.483, 22.534], [-7.846, 0.717, 22.539], [-12.544, 3.486, 22.534], [-10.977, 0.722, 22.534], [-15.684, 3.488, 22.542], [-14.116, 0.712, 22.536], [-3.147, 3.478, 22.536], [-1.575, 0.729, 22.535], [-6.275, 3.495, 22.54], [-4.713, 0.72, 22.533], [-7.845, 4.408, 23.806], [-6.279, 1.638, 23.81], [-10.98, 4.408, 23.803], [-9.412, 1.637, 23.803], [-14.106, 4.407, 23.802], [-12.545, 1.636, 23.807], [-1.573, 4.406, 23.798], [-15.691, 1.648, 23.812], [-4.719, 4.409, 23.802], [-3.136, 1.649, 23.81], [-7.838, 2.57, 24.881], [-6.293, 5.345, 24.886], [-10.988, 2.569, 24.88], [-9.413, 5.316, 24.87], [-14.111, 2.549, 24.883], [-12.53, 5.343, 24.883], [-1.571, 2.585, 24.908], [-15.691, 5.339, 24.859], [-4.714, 2.551, 24.884], [-3.138, 5.338, 24.855], [-9.416, 3.342, 26.881], [-8.03, 0.804, 26.876], [-12.65, 3.573, 26.86], [-10.8, 0.803, 26.875], [-15.561, 3.582, 26.848], [-14.138, 0.577, 26.851], [-3.264, 3.577, 26.848], [-1.591, 0.751, 26.841], [-6.183, 3.572, 26.861], [-4.687, 0.584, 26.852]]}, "structure_relaxed_in_r2scan": {"lattice_angstrom": [[0.0, 5.545, 0.0], [-15.682, 0.0, 0.0], [-5.503, 0.101, 45.131]], "species": ["Ti", "Ti", "Ti", "Ti", "Ti", "Ti", "Ti", "Ti", "Ti", "Ti", "C", "C", "C", "C", "C", "C", "C", "C", "C", "C", "Ti", "Ti", "Ti", "Ti", "Ti", "Ti", "Ti", "Ti", "Ti", "Ti", "Ge", "Ge", "Si", "Si", "Si", "Si", "Ge", "Ge", "Si", "Ge", "Si", "Ge", "Ge", "Ge", "Si", "Si", "Si", "Si", "Ge", "Ge", "Si", "Si", "Ge", "Ge", "Si", "Si", "Si", "Si", "Ge", "Ge", "Ge", "Ge", "Si", "Si", "Si", "Si", "Ge", "Ge", "Ge", "Ge", "Si", "Si", "Si", "Si", "Ge", "Ge", "Ge", "Ge", "Si", "Si", "Si", "Si", "Ge", "Ge", "Ge", "Ge", "Si", "Si", "Si", "Si", "Ge", "Ge", "Ge", "Ge", "Si", "Si", "Si", "Si", "Ge", "Ge", "Ge", "Ge", "Si", "Si", "Si", "Si", "Ge", "Ge", "Ge", "Ge", "Ge", "Ge", "Si", "Si", "Ge", "Ge", "Si", "Si", "Si", "Si", "Ge", "Ge", "Si", "Si", "Ge", "Ge", "Ge", "Ge", "Si", "Si", "Si", "Si", "Ge", "Ge", "Ti", "Ti", "Ti", "Ti", "Ti", "Ti", "Ti", "Ti", "Ti", "Ti", "C", "C", "C", "C", "C", "C", "C", "C", "C", "C", "Ti", "Ti", "Ti", "Ti", "Ti", "Ti", "Ti", "Ti", "Ti", "Ti", "Si", "Si", "Si", "Si", "Si", "Si", "Si", "Si", "Si", "Si", "Ti", "Ti", "Ti", "Ti", "Ti", "Ti", "Ti", "Ti", "Ti", "Ti", "C", "C", "C", "C", "C", "C", "C", "C", "C", "C", "Ti", "Ti", "Ti", "Ti", "Ti", "Ti", "Ti", "Ti", "Ti", "Ti", "C", "C", "C", "C", "C", "C", "C", "C", "C", "C", "Ti", "Ti", "Ti", "Ti", "Ti", "Ti", "Ti", "Ti", "Ti", "Ti", "Si", "Si", "Si", "Si", "Si", "Si", "Si", "Si", "Si", "Si"], "cartesian_positions_angstrom": [[-8.617, 2.463, -16.244], [-14.891, 2.462, -16.24], [-10.194, 5.272, -16.254], [-11.755, 2.489, -16.245], [-13.318, 5.274, -16.254], [-7.027, 5.245, -16.216], [-0.801, 5.241, -16.22], [-5.471, 2.438, -16.188], [-2.36, 2.442, -16.188], [-3.912, 5.217, -16.151], [-14.884, 4.345, -15.134], [-8.627, 4.346, -15.134], [-10.2, 1.57, -15.125], [-11.755, 4.33, -15.122], [-13.309, 1.569, -15.124], [-7.066, 1.503, -15.053], [-0.762, 1.501, -15.052], [-5.485, 4.297, -15.031], [-2.342, 4.297, -15.034], [-3.915, 1.485, -14.994], [-7.086, 3.363, -14.043], [-0.743, 3.362, -14.043], [-10.167, 3.435, -14.004], [-13.343, 3.435, -14.004], [-8.661, 0.607, -13.982], [-14.851, 0.606, -13.982], [-3.914, 3.312, -13.925], [-11.755, 0.639, -13.962], [-5.512, 0.609, -13.888], [-2.315, 0.609, -13.889], [-0.203, 4.61, -11.963], [-7.63, 4.608, -11.963], [-10.536, 1.979, -11.916], [-12.979, 1.979, -11.916], [-5.752, 2.841, -11.881], [-2.079, 2.842, -11.882], [-11.757, 4.224, -11.876], [-3.916, 4.584, -11.75], [-0.049, 0.053, -9.816], [-5.874, 1.539, -9.82], [-7.786, 0.052, -9.817], [-1.961, 1.54, -9.82], [-13.661, 1.246, -9.754], [-9.857, 1.245, -9.754], [-3.917, 0.16, -9.7], [-11.759, 5.328, -9.703], [-9.779, 2.722, -7.852], [-13.741, 2.722, -7.852], [-7.838, 4.173, -7.866], [-15.681, 4.173, -7.867], [-5.87, 2.834, -7.818], [-1.968, 2.835, -7.818], [-3.919, 4.226, -7.81], [-11.76, 4.031, -7.754], [-11.76, -0.011, -5.882], [-7.837, -0.007, -5.887], [-3.919, 0.036, -5.851], [-0.001, -0.008, -5.887], [-13.736, 1.368, -5.876], [-9.785, 1.368, -5.875], [-5.886, 1.401, -5.886], [-1.951, 1.401, -5.885], [-9.802, 2.772, -3.921], [-5.881, 2.772, -3.921], [-1.96, 2.772, -3.921], [-13.722, 2.772, -3.921], [-11.762, 4.158, -3.921], [-7.841, 4.158, -3.921], [-3.921, 4.158, -3.921], [0.0, 4.158, -3.921], [-7.841, 0.0, -1.96], [-3.921, 0.0, -1.96], [0.0, 0.0, -1.96], [-11.762, 0.0, -1.96], [-9.802, 1.386, -1.96], [-5.881, 1.386, -1.96], [-1.96, 1.386, -1.96], [-13.722, 1.386, -1.96], [-5.881, 2.772, 0.0], [-1.96, 2.772, 0.0], [-13.722, 2.772, 0.0], [-9.802, 2.772, 0.0], [-7.841, 4.158, 0.0], [-3.921, 4.158, 0.0], [0.0, 4.158, 0.0], [-11.762, 4.158, 0.0], [-3.921, 0.0, 1.96], [0.0, 0.0, 1.96], [-11.762, 0.0, 1.96], [-7.841, 0.0, 1.96], [-5.881, 1.386, 1.96], [-1.96, 1.386, 1.96], [-13.722, 1.386, 1.96], [-9.802, 1.386, 1.96], [-1.96, 2.772, 3.921], [-13.722, 2.772, 3.921], [-9.802, 2.772, 3.921], [-5.881, 2.772, 3.921], [-3.921, 4.158, 3.921], [0.0, 4.158, 3.921], [-11.762, 4.158, 3.921], [-7.841, 4.158, 3.921], [-0.002, 0.035, 5.854], [-11.768, -0.0, 5.882], [-7.843, -0.0, 5.874], [-3.919, -0.0, 5.883], [-1.968, 1.408, 5.892], [-13.719, 1.407, 5.891], [-9.819, 1.375, 5.875], [-5.867, 1.376, 5.876], [-7.844, 4.055, 7.752], [-15.686, 4.227, 7.818], [-13.728, 2.835, 7.832], [-1.961, 2.836, 7.833], [-11.762, 4.184, 7.863], [-3.926, 4.185, 7.864], [-5.868, 2.742, 7.844], [-9.821, 2.741, 7.843], [-15.685, 0.163, 9.709], [-7.845, 5.356, 9.7], [-5.944, 1.274, 9.745], [-9.746, 1.272, 9.744], [-3.894, 5.594, 9.825], [-11.794, 5.591, 9.825], [-13.716, 1.532, 9.835], [-1.971, 1.534, 9.838], [-15.684, 4.562, 11.732], [-7.847, 4.254, 11.866], [-13.821, 2.859, 11.881], [-1.872, 2.867, 11.882], [-9.073, 2.023, 11.9], [-6.62, 2.023, 11.901], [-3.824, 4.596, 11.969], [-11.867, 4.59, 11.968], [-7.848, 0.719, 13.908], [-14.114, 0.713, 13.929], [-1.582, 0.711, 13.929], [-11.003, 0.707, 13.956], [-15.69, 3.377, 13.96], [-4.694, 0.707, 13.958], [-9.481, 3.522, 13.949], [-6.216, 3.521, 13.951], [-3.127, 3.439, 14.058], [-12.571, 3.438, 14.057], [-7.848, 2.588, 15.024], [-6.261, 5.361, 15.034], [-9.435, 5.362, 15.032], [-15.691, 5.3, 15.045], [-10.989, 2.551, 15.078], [-4.709, 2.552, 15.079], [-3.13, 5.318, 15.104], [-12.567, 5.319, 15.103], [-1.562, 2.505, 15.137], [-14.133, 2.504, 15.139], [-7.847, 4.405, 16.164], [-9.398, 1.646, 16.185], [-6.304, 1.641, 16.189], [-15.69, 1.59, 16.229], [-1.569, 4.384, 16.218], [-14.129, 4.386, 16.213], [-12.557, 1.595, 16.246], [-3.136, 1.595, 16.24], [-10.984, 4.411, 16.226], [-4.713, 4.415, 16.232], [-9.428, 3.537, 18.208], [-7.882, 0.614, 18.202], [-12.521, 3.429, 18.226], [-10.902, 0.772, 18.214], [-15.684, 3.579, 18.222], [-14.205, 0.632, 18.229], [-3.192, 3.42, 18.225], [-1.494, 0.633, 18.23], [-6.258, 3.507, 18.209], [-4.772, 0.822, 18.215], [-7.848, 4.399, 20.222], [-6.292, 1.63, 20.219], [-10.983, 4.404, 20.212], [-9.409, 1.633, 20.22], [-14.117, 4.393, 20.226], [-12.553, 1.619, 20.202], [-1.581, 4.391, 20.223], [-15.689, 1.625, 20.222], [-4.715, 4.407, 20.21], [-3.142, 1.621, 20.209], [-7.85, 2.558, 21.292], [-6.281, 5.331, 21.296], [-10.984, 2.556, 21.288], [-9.416, 5.331, 21.297], [-14.117, 2.55, 21.288], [-12.549, 5.326, 21.286], [-1.577, 2.552, 21.291], [-15.69, 5.327, 21.304], [-4.716, 2.56, 21.29], [-3.148, 5.327, 21.285], [-9.419, 3.481, 22.562], [-7.85, 0.708, 22.562], [-12.548, 3.478, 22.559], [-10.982, 0.71, 22.558], [-15.687, 3.484, 22.564], [-14.118, 0.708, 22.562], [-3.151, 3.481, 22.557], [-1.576, 0.71, 22.56], [-6.28, 3.485, 22.562], [-4.718, 0.711, 22.56], [-7.852, 4.405, 23.83], [-6.285, 1.634, 23.829], [-10.981, 4.404, 23.827], [-9.418, 1.632, 23.823], [-14.117, 4.408, 23.83], [-12.55, 1.633, 23.828], [-1.577, 4.416, 23.827], [-15.685, 1.637, 23.828], [-4.718, 4.41, 23.832], [-3.149, 1.637, 23.824], [-7.853, 2.562, 24.904], [-6.29, 5.334, 24.912], [-10.984, 2.559, 24.905], [-9.416, 5.332, 24.902], [-14.112, 2.564, 24.907], [-12.544, 5.336, 24.907], [-1.577, 2.572, 24.896], [-15.691, 5.341, 24.907], [-4.717, 2.563, 24.904], [-3.144, 5.343, 24.905], [-9.446, 3.447, 26.925], [-7.887, 0.748, 26.922], [-12.52, 3.509, 26.907], [-10.922, 0.689, 26.923], [-15.681, 3.476, 26.891], [-14.106, 0.694, 26.895], [-3.147, 3.499, 26.89], [-1.575, 0.775, 26.883], [-6.294, 3.448, 26.907], [-4.752, 0.7, 26.897]]}}, {"contact_face": "(0001)", "contact_strains_percent": [4.4, -4.1], "area_angstrom2": 65.2, "formula": "C32Ge42Si59Ti56", "electron_barrier_eV": 0.61, "hole_barrier_eV": 0.43, "interface_energy_J_per_m2": 0.81, "k_mesh": [6, 2, 1], "largest_force_eV_per_angstrom": 0.061, "relaxation_settled": true, "thickest_mixed_layer_angstrom": 0.0, "contact_atoms": 104, "contact_atoms_over_3.6_angstrom_from_the_semiconductors": 79, "structure_from_the_learned_potential": {"lattice_angstrom": [[0.0, 5.545, 0.0], [-11.762, 0.0, 0.0], [1.94, 0.663, 47.523]], "species": ["Ti", "Ti", "Ti", "Ti", "Ti", "Ti", "Ti", "Ti", "C", "C", "C", "C", "C", "C", "C", "C", "Ti", "Ti", "Ti", "Ti", "Ti", "Ti", "Ti", "Ti", "Si", "Si", "Ge", "Ge", "Si", "Si", "Ge", "Ge", "Si", "Si", "Ge", "Ge", "Si", "Si", "Ge", "Ge", "Ge", "Si", "Si", "Si", "Si", "Ge", "Si", "Ge", "Ge", "Si", "Si", "Si", "Ge", "Ge", "Ge", "Si", "Si", "Si", "Ge", "Ge", "Ge", "Si", "Si", "Si", "Ge", "Ge", "Ge", "Si", "Si", "Si", "Ge", "Ge", "Ge", "Si", "Si", "Si", "Ge", "Ge", "Ge", "Si", "Si", "Si", "Ge", "Ge", "Ge", "Si", "Si", "Si", "Ge", "Ge", "Ge", "Ge", "Ge", "Si", "Ge", "Si", "Si", "Si", "Ge", "Ge", "Si", "Si", "Ge", "Ge", "Si", "Si", "Ge", "Ge", "Si", "Ti", "Ti", "Ti", "Ti", "Ti", "Ti", "Ti", "Ti", "C", "C", "C", "C", "C", "C", "C", "C", "Ti", "Ti", "Ti", "Ti", "Ti", "Ti", "Ti", "Ti", "Si", "Si", "Si", "Si", "Si", "Si", "Si", "Si", "Ti", "Ti", "Ti", "Ti", "Ti", "Ti", "Ti", "Ti", "C", "C", "C", "C", "C", "C", "C", "C", "Ti", "Ti", "Ti", "Ti", "Ti", "Ti", "Ti", "Ti", "C", "C", "C", "C", "C", "C", "C", "C", "Ti", "Ti", "Ti", "Ti", "Ti", "Ti", "Ti", "Ti", "Si", "Si", "Si", "Si", "Si", "Si", "Si", "Si"], "cartesian_positions_angstrom": [[-3.904, 1.998, -18.523], [-5.426, 4.745, -18.469], [-2.381, 4.744, -18.47], [-6.9, 2.031, -18.337], [-0.907, 2.031, -18.338], [-8.345, 4.793, -18.266], [-11.223, 4.794, -18.267], [-9.784, 2.032, -18.224], [-3.905, 3.797, -17.392], [-2.425, 1.087, -17.327], [-5.383, 1.086, -17.325], [-6.835, 3.858, -17.139], [-0.972, 3.859, -17.14], [-11.267, 1.108, -17.056], [-8.303, 1.108, -17.056], [-9.785, 3.863, -17.014], [-3.904, 0.104, -16.352], [-1.057, 0.164, -16.049], [-6.752, 0.162, -16.047], [-5.288, 2.886, -16.081], [-2.519, 2.887, -16.081], [-9.786, 0.162, -15.895], [-8.258, 2.976, -15.89], [-11.311, 2.978, -15.889], [-3.903, 1.446, -14.241], [-3.918, 4.515, -14.195], [-6.448, 1.802, -13.898], [-1.356, 1.803, -13.9], [-11.546, 5.352, -13.831], [-8.031, 5.359, -13.83], [-9.788, 1.681, -13.755], [-3.912, 3.976, -11.871], [-1.827, 2.762, -11.772], [-5.997, 2.761, -11.767], [-11.701, 4.233, -11.696], [-7.882, 4.234, -11.697], [-9.793, 2.806, -11.676], [-3.914, 5.518, -9.966], [-5.888, 1.356, -9.834], [-1.937, 1.357, -9.836], [-9.793, 1.416, -9.733], [-11.73, 5.572, -9.745], [-7.86, 5.572, -9.745], [-5.854, 2.764, -7.874], [-1.978, 2.763, -7.875], [-3.914, 4.182, -7.928], [-9.798, 2.794, -7.79], [-0.008, 4.148, -7.822], [-7.822, 4.148, -7.822], [-0.013, 0.004, -5.875], [-7.824, 0.004, -5.876], [-3.918, -0.014, -5.916], [-1.971, 1.393, -5.893], [-9.798, 1.372, -5.866], [-5.862, 1.393, -5.893], [-9.802, 2.772, -3.921], [-5.881, 2.772, -3.921], [-1.96, 2.772, -3.921], [0.0, 4.158, -3.921], [-7.841, 4.158, -3.921], [-3.921, 4.158, -3.921], [-7.841, 0.0, -1.96], [-3.921, 0.0, -1.96], [0.0, 0.0, -1.96], [-9.802, 1.386, -1.96], [-5.881, 1.386, -1.96], [-1.96, 1.386, -1.96], [-5.881, 2.772, 0.0], [-1.96, 2.772, 0.0], [-9.802, 2.772, 0.0], [-7.841, 4.158, 0.0], [-3.921, 4.158, 0.0], [0.0, 4.158, 0.0], [-3.921, 0.0, 1.96], [0.0, 0.0, 1.96], [-7.841, 0.0, 1.96], [-5.881, 1.386, 1.96], [-1.96, 1.386, 1.96], [-9.802, 1.386, 1.96], [-1.96, 2.772, 3.921], [-9.802, 2.772, 3.921], [-5.881, 2.772, 3.921], [-3.921, 4.158, 3.921], [0.0, 4.158, 3.921], [-7.841, 4.158, 3.921], [-0.013, -0.008, 5.895], [-7.845, 0.012, 5.868], [-3.914, -0.007, 5.894], [-1.962, 1.4, 5.905], [-9.825, 1.38, 5.88], [-5.862, 1.38, 5.879], [-7.847, 4.067, 7.741], [-3.917, 4.189, 7.889], [-1.966, 2.812, 7.867], [-0.011, 4.19, 7.892], [-5.87, 2.761, 7.844], [-9.824, 2.759, 7.845], [-7.848, 5.364, 9.693], [-5.962, 1.303, 9.737], [-9.732, 1.304, 9.741], [-3.916, 0.107, 9.827], [-0.019, 0.108, 9.83], [-1.966, 1.554, 9.904], [-7.843, 4.262, 11.825], [-9.09, 2.047, 11.91], [-6.591, 2.049, 11.909], [-3.906, 4.715, 11.971], [-0.019, 4.714, 11.973], [-1.965, 2.912, 11.971], [-7.844, 0.782, 13.88], [-4.879, 0.81, 13.95], [-10.808, 0.814, 13.951], [-1.963, 0.823, 13.972], [-9.374, 3.602, 13.94], [-6.315, 3.602, 13.941], [-3.387, 3.563, 14.084], [-0.541, 3.565, 14.085], [-7.844, 2.666, 15.053], [-6.361, 5.435, 15.07], [-9.328, 5.435, 15.07], [-4.899, 2.636, 15.123], [-10.79, 2.637, 15.123], [-3.424, 5.428, 15.177], [-0.503, 5.429, 15.178], [-1.964, 2.625, 15.256], [-7.844, 4.502, 16.241], [-9.294, 1.727, 16.256], [-6.395, 1.726, 16.257], [-4.916, 4.503, 16.302], [-10.773, 4.504, 16.302], [-0.474, 1.702, 16.339], [-3.454, 1.7, 16.34], [-1.964, 4.509, 16.365], [-4.965, 0.73, 18.314], [-3.471, 3.5, 18.33], [-7.841, 0.731, 18.291], [-6.398, 3.508, 18.295], [-10.72, 0.732, 18.314], [-9.286, 3.507, 18.295], [-1.96, 0.741, 18.339], [-0.452, 3.501, 18.33], [-3.436, 1.718, 20.335], [-1.96, 4.49, 20.331], [-6.376, 1.725, 20.336], [-4.906, 4.494, 20.335], [-9.306, 1.725, 20.336], [-7.841, 4.496, 20.333], [-0.484, 1.719, 20.335], [-10.776, 4.494, 20.335], [-3.43, 5.422, 21.444], [-1.96, 2.649, 21.444], [-6.372, 5.428, 21.44], [-4.902, 2.654, 21.443], [-9.31, 5.428, 21.44], [-7.841, 2.658, 21.44], [-0.489, 5.422, 21.444], [-10.78, 2.654, 21.443], [-4.901, 0.808, 22.734], [-3.43, 3.58, 22.739], [-7.841, 0.808, 22.726], [-6.373, 3.584, 22.727], [-10.781, 0.808, 22.733], [-9.31, 3.584, 22.727], [-1.96, 0.806, 22.743], [-0.491, 3.581, 22.739], [-3.432, 1.734, 24.039], [-1.959, 4.506, 24.049], [-6.378, 1.731, 24.014], [-4.908, 4.508, 24.024], [-9.302, 1.731, 24.014], [-7.84, 4.504, 24.017], [-0.486, 1.735, 24.039], [-10.771, 4.508, 24.024], [-3.447, 5.442, 25.148], [-1.958, 2.669, 25.163], [-6.383, 5.446, 25.126], [-4.924, 2.671, 25.119], [-9.295, 5.446, 25.126], [-7.839, 2.673, 25.121], [-0.469, 5.442, 25.148], [-10.755, 2.671, 25.119], [-5.02, 0.911, 27.161], [-3.556, 3.626, 27.121], [-7.839, 0.907, 27.203], [-6.438, 3.666, 27.191], [-10.664, 0.911, 27.161], [-9.241, 3.666, 27.19], [-1.958, 0.828, 27.105], [-0.364, 3.622, 27.12]]}, "structure_relaxed_in_r2scan": {"lattice_angstrom": [[0.0, 5.545, 0.0], [-11.762, 0.0, 0.0], [1.959, 0.631, 47.521]], "species": ["Ti", "Ti", "Ti", "Ti", "Ti", "Ti", "Ti", "Ti", "C", "C", "C", "C", "C", "C", "C", "C", "Ti", "Ti", "Ti", "Ti", "Ti", "Ti", "Ti", "Ti", "Si", "Si", "Ge", "Ge", "Si", "Si", "Ge", "Ge", "Si", "Si", "Ge", "Ge", "Si", "Si", "Ge", "Ge", "Ge", "Si", "Si", "Si", "Si", "Ge", "Si", "Ge", "Ge", "Si", "Si", "Si", "Ge", "Ge", "Ge", "Si", "Si", "Si", "Ge", "Ge", "Ge", "Si", "Si", "Si", "Ge", "Ge", "Ge", "Si", "Si", "Si", "Ge", "Ge", "Ge", "Si", "Si", "Si", "Ge", "Ge", "Ge", "Si", "Si", "Si", "Ge", "Ge", "Ge", "Si", "Si", "Si", "Ge", "Ge", "Ge", "Ge", "Ge", "Si", "Ge", "Si", "Si", "Si", "Ge", "Ge", "Si", "Si", "Ge", "Ge", "Si", "Si", "Ge", "Ge", "Si", "Ti", "Ti", "Ti", "Ti", "Ti", "Ti", "Ti", "Ti", "C", "C", "C", "C", "C", "C", "C", "C", "Ti", "Ti", "Ti", "Ti", "Ti", "Ti", "Ti", "Ti", "Si", "Si", "Si", "Si", "Si", "Si", "Si", "Si", "Ti", "Ti", "Ti", "Ti", "Ti", "Ti", "Ti", "Ti", "C", "C", "C", "C", "C", "C", "C", "C", "Ti", "Ti", "Ti", "Ti", "Ti", "Ti", "Ti", "Ti", "C", "C", "C", "C", "C", "C", "C", "C", "Ti", "Ti", "Ti", "Ti", "Ti", "Ti", "Ti", "Ti", "Si", "Si", "Si", "Si", "Si", "Si", "Si", "Si"], "cartesian_positions_angstrom": [[-3.92, 2.029, -18.45], [-5.426, 4.778, -18.405], [-2.413, 4.778, -18.406], [-6.909, 2.048, -18.321], [-0.93, 2.048, -18.321], [-8.357, 4.814, -18.261], [-11.243, 4.814, -18.261], [-9.8, 2.044, -18.22], [-3.92, 3.839, -17.311], [-2.442, 1.099, -17.279], [-5.396, 1.098, -17.278], [-6.857, 3.871, -17.128], [-0.982, 3.871, -17.129], [-11.282, 1.111, -17.062], [-8.319, 1.111, -17.062], [-9.8, 3.876, -17.025], [-3.919, 0.152, -16.244], [-1.051, 0.16, -16.049], [-6.788, 0.16, -16.048], [-5.329, 2.905, -16.074], [-2.51, 2.905, -16.075], [-9.8, 0.159, -15.912], [-8.296, 2.964, -15.912], [-11.305, 2.964, -15.911], [-3.92, 1.602, -14.187], [-3.92, 4.353, -14.192], [-6.479, 1.82, -13.894], [-1.359, 1.82, -13.895], [-11.571, 5.348, -13.823], [-8.031, 5.351, -13.823], [-9.803, 1.666, -13.764], [-3.92, 3.989, -11.836], [-1.834, 2.763, -11.742], [-6.008, 2.764, -11.741], [-11.706, 4.236, -11.692], [-7.897, 4.236, -11.693], [-9.802, 2.796, -11.664], [-3.92, 5.526, -9.93], [-5.908, 1.351, -9.82], [-1.933, 1.352, -9.82], [-9.801, 1.418, -9.72], [-11.726, 5.565, -9.73], [-7.878, 5.565, -9.73], [-5.864, 2.761, -7.865], [-1.978, 2.761, -7.865], [-3.92, 4.174, -7.908], [-9.802, 2.787, -7.781], [-0.008, 4.141, -7.813], [-7.833, 4.141, -7.813], [-0.016, 0.002, -5.874], [-7.826, 0.001, -5.874], [-3.921, -0.012, -5.908], [-1.974, 1.392, -5.886], [-9.801, 1.367, -5.86], [-5.867, 1.392, -5.886], [-9.802, 2.772, -3.921], [-5.881, 2.772, -3.921], [-1.96, 2.772, -3.921], [0.0, 4.158, -3.921], [-7.841, 4.158, -3.921], [-3.921, 4.158, -3.921], [-7.841, 0.0, -1.96], [-3.921, 0.0, -1.96], [0.0, 0.0, -1.96], [-9.802, 1.386, -1.96], [-5.881, 1.386, -1.96], [-1.96, 1.386, -1.96], [-5.881, 2.772, 0.0], [-1.96, 2.772, 0.0], [-9.802, 2.772, 0.0], [-7.841, 4.158, 0.0], [-3.921, 4.158, 0.0], [0.0, 4.158, 0.0], [-3.921, 0.0, 1.96], [0.0, 0.0, 1.96], [-7.841, 0.0, 1.96], [-5.881, 1.386, 1.96], [-1.96, 1.386, 1.96], [-9.802, 1.386, 1.96], [-1.96, 2.772, 3.921], [-9.802, 2.772, 3.921], [-5.881, 2.772, 3.921], [-3.921, 4.158, 3.921], [0.0, 4.158, 3.921], [-7.841, 4.158, 3.921], [-0.01, -0.005, 5.886], [-7.842, 0.015, 5.864], [-3.911, -0.005, 5.886], [-1.96, 1.398, 5.898], [-9.823, 1.379, 5.875], [-5.859, 1.379, 5.875], [-7.842, 4.081, 7.74], [-3.913, 4.189, 7.874], [-1.961, 2.808, 7.855], [-0.008, 4.189, 7.875], [-5.867, 2.769, 7.828], [-9.817, 2.768, 7.828], [-7.842, 5.402, 9.676], [-5.945, 1.32, 9.727], [-9.739, 1.32, 9.728], [-3.909, 0.09, 9.814], [-0.014, 0.09, 9.814], [-1.961, 1.537, 9.891], [-7.841, 4.317, 11.829], [-9.065, 2.079, 11.882], [-6.617, 2.079, 11.882], [-3.931, 4.657, 11.952], [0.011, 4.657, 11.952], [-1.96, 2.9, 11.945], [-7.841, 0.795, 13.893], [-4.87, 0.797, 13.946], [-10.813, 0.798, 13.946], [-1.96, 0.8, 13.974], [-9.368, 3.599, 13.945], [-6.314, 3.599, 13.946], [-3.387, 3.534, 14.065], [-0.534, 3.534, 14.065], [-7.841, 2.666, 15.036], [-6.357, 5.432, 15.051], [-9.325, 5.432, 15.05], [-4.898, 2.626, 15.104], [-10.785, 2.626, 15.104], [-3.417, 5.408, 15.147], [-0.503, 5.408, 15.147], [-1.96, 2.596, 15.222], [-7.841, 4.48, 16.216], [-9.293, 1.707, 16.237], [-6.389, 1.707, 16.238], [-4.915, 4.481, 16.273], [-10.768, 4.482, 16.273], [-0.467, 1.681, 16.308], [-3.454, 1.681, 16.308], [-1.96, 4.478, 16.326], [-4.957, 0.741, 18.312], [-3.461, 3.519, 18.324], [-7.841, 0.728, 18.293], [-6.391, 3.529, 18.298], [-10.726, 0.741, 18.312], [-9.291, 3.529, 18.298], [-1.961, 0.732, 18.331], [-0.46, 3.519, 18.324], [-3.438, 1.704, 20.338], [-1.961, 4.477, 20.344], [-6.376, 1.708, 20.339], [-4.906, 4.478, 20.341], [-9.307, 1.708, 20.339], [-7.842, 4.483, 20.341], [-0.483, 1.704, 20.338], [-10.777, 4.478, 20.341], [-3.432, 5.415, 21.448], [-1.961, 2.639, 21.444], [-6.374, 5.418, 21.448], [-4.903, 2.643, 21.447], [-9.309, 5.418, 21.448], [-7.842, 2.646, 21.445], [-0.489, 5.415, 21.448], [-10.78, 2.643, 21.447], [-4.902, 0.796, 22.732], [-3.432, 3.566, 22.735], [-7.842, 0.796, 22.73], [-6.373, 3.569, 22.73], [-10.781, 0.796, 22.732], [-9.31, 3.569, 22.73], [-1.961, 0.797, 22.733], [-0.49, 3.566, 22.735], [-3.435, 1.722, 24.02], [-1.961, 4.491, 24.024], [-6.377, 1.721, 24.01], [-4.907, 4.494, 24.013], [-9.306, 1.72, 24.01], [-7.842, 4.493, 24.009], [-0.486, 1.722, 24.02], [-10.776, 4.494, 24.013], [-3.442, 5.428, 25.126], [-1.961, 2.654, 25.134], [-6.38, 5.432, 25.12], [-4.916, 2.659, 25.121], [-9.302, 5.432, 25.12], [-7.842, 2.66, 25.122], [-0.479, 5.428, 25.126], [-10.767, 2.659, 25.121], [-4.979, 0.851, 27.155], [-3.499, 3.608, 27.127], [-7.841, 0.855, 27.19], [-6.42, 3.64, 27.178], [-10.704, 0.85, 27.155], [-9.263, 3.64, 27.178], [-1.961, 0.806, 27.116], [-0.422, 3.609, 27.127]]}}, {"contact_face": "(0001)", "contact_strains_percent": [1.7, -4.6], "area_angstrom2": 87.0, "formula": "C44Ge54Si76Ti77", "electron_barrier_eV": 0.58, "hole_barrier_eV": 0.45, "interface_energy_J_per_m2": 0.93, "k_mesh": [4, 2, 1], "largest_force_eV_per_angstrom": 0.058, "relaxation_settled": true, "thickest_mixed_layer_angstrom": 0.0, "contact_atoms": 143, "contact_atoms_over_3.6_angstrom_from_the_semiconductors": 105, "structure_from_the_learned_potential": {"lattice_angstrom": [[7.841, 0.0, 0.0], [0.0, 11.089, 0.0], [-2.222, -0.361, 45.921]], "species": ["Ti", "Ti", "Ti", "Ti", "Ti", "Ti", "Ti", "Ti", "Ti", "Ti", "Ti", "C", "C", "C", "C", "C", "C", "C", "C", "C", "C", "C", "Ti", "Ti", "Ti", "Ti", "Ti", "Ti", "Ti", "Ti", "Ti", "Ti", "Ti", "Si", "Ge", "Si", "Ge", "Si", "Si", "Ge", "Ge", "Si", "Ge", "Ge", "Si", "Ge", "Si", "Ge", "Si", "Si", "Ge", "Si", "Ge", "Si", "Ge", "Si", "Ge", "Ge", "Si", "Si", "Si", "Si", "Si", "Ge", "Ge", "Ge", "Ge", "Si", "Si", "Si", "Si", "Ge", "Ge", "Ge", "Ge", "Si", "Si", "Si", "Si", "Ge", "Ge", "Ge", "Ge", "Si", "Si", "Si", "Si", "Ge", "Ge", "Ge", "Ge", "Si", "Si", "Si", "Si", "Ge", "Ge", "Ge", "Ge", "Si", "Si", "Si", "Si", "Ge", "Ge", "Ge", "Ge", "Si", "Si", "Si", "Si", "Ge", "Ge", "Ge", "Ge", "Ge", "Ge", "Si", "Si", "Ge", "Ge", "Si", "Si", "Si", "Ge", "Ge", "Si", "Si", "Ge", "Ge", "Si", "Ge", "Si", "Ge", "Si", "Ge", "Ge", "Ge", "Si", "Si", "Si", "Ti", "Ti", "Ti", "Ti", "Ti", "Ti", "Ti", "Ti", "Ti", "Ti", "Ti", "C", "C", "C", "C", "C", "C", "C", "C", "C", "C", "C", "Ti", "Ti", "Ti", "Ti", "Ti", "Ti", "Ti", "Ti", "Ti", "Ti", "Ti", "Si", "Si", "Si", "Si", "Si", "Si", "Si", "Si", "Si", "Si", "Si", "Ti", "Ti", "Ti", "Ti", "Ti", "Ti", "Ti", "Ti", "Ti", "Ti", "Ti", "C", "C", "C", "C", "C", "C", "C", "C", "C", "C", "C", "Ti", "Ti", "Ti", "Ti", "Ti", "Ti", "Ti", "Ti", "Ti", "Ti", "Ti", "C", "C", "C", "C", "C", "C", "C", "C", "C", "C", "C", "Ti", "Ti", "Ti", "Ti", "Ti", "Ti", "Ti", "Ti", "Ti", "Ti", "Ti", "Si", "Si", "Si", "Si", "Si", "Si", "Si", "Si", "Si", "Si", "Si"], "cartesian_positions_angstrom": [[1.88, 9.699, -16.572], [4.012, 7.637, -16.489], [6.845, 8.66, -16.541], [1.166, 6.593, -16.492], [4.721, 10.721, -16.475], [6.136, 5.61, -16.421], [7.552, 0.651, -16.456], [5.423, 2.628, -16.395], [3.285, 4.607, -16.38], [0.444, 3.615, -16.379], [2.576, 1.646, -16.408], [0.696, 8.326, -15.414], [3.554, 9.352, -15.347], [5.688, 7.332, -15.321], [6.386, 10.347, -15.322], [2.83, 6.296, -15.252], [4.946, 4.306, -15.194], [7.827, 5.29, -15.222], [1.387, 0.276, -15.303], [7.082, 2.291, -15.188], [4.243, 1.276, -15.22], [2.104, 3.289, -15.162], [2.355, 8.022, -14.229], [5.225, 8.996, -14.124], [0.261, 9.978, -14.24], [3.041, 10.976, -14.151], [6.606, 3.988, -14.051], [7.398, 7.016, -14.174], [4.512, 6.076, -14.038], [0.897, 1.912, -14.037], [5.9, 0.888, -14.035], [3.804, 2.931, -14.0], [1.648, 4.984, -13.996], [3.799, 7.879, -12.15], [7.409, 0.028, -12.089], [1.128, 7.463, -12.058], [1.806, 9.791, -12.077], [6.132, 7.28, -12.079], [5.835, 2.584, -11.939], [4.365, 10.315, -11.907], [3.923, 4.44, -11.893], [2.159, 2.628, -11.861], [0.14, 4.074, -11.825], [1.849, 6.761, -9.852], [3.891, 5.5, -9.779], [2.084, 1.463, -9.756], [4.073, 11.215, -9.738], [5.952, 6.709, -9.78], [7.85, 5.261, -9.708], [-0.013, 0.295, -9.788], [5.885, 1.658, -9.663], [1.933, 8.319, -7.997], [7.835, 9.742, -7.983], [5.92, 8.281, -7.949], [3.95, 9.652, -7.928], [2.003, 2.748, -7.755], [3.879, 4.208, -7.758], [0.033, 4.076, -7.683], [5.84, 2.876, -7.681], [-0.004, -0.036, -5.924], [0.025, 5.589, -5.849], [3.925, -0.072, -5.914], [3.907, 5.62, -5.85], [5.902, 6.964, -5.91], [5.865, 1.342, -5.856], [1.955, 7.009, -5.934], [1.979, 1.326, -5.851], [1.96, 2.772, -3.921], [1.96, 8.317, -3.921], [5.881, 2.772, -3.921], [5.881, 8.317, -3.921], [0.0, 9.703, -3.921], [0.0, 4.158, -3.921], [3.921, 9.703, -3.921], [3.921, 4.158, -3.921], [3.921, 5.545, -1.96], [3.921, 0.0, -1.96], [0.0, 5.545, -1.96], [0.0, 0.0, -1.96], [1.96, 1.386, -1.96], [1.96, 6.931, -1.96], [5.881, 1.386, -1.96], [5.881, 6.931, -1.96], [5.881, 8.317, 0.0], [5.881, 2.772, 0.0], [1.96, 8.317, 0.0], [1.96, 2.772, 0.0], [3.921, 4.158, 0.0], [3.921, 9.703, 0.0], [0.0, 4.158, 0.0], [0.0, 9.703, 0.0], [0.0, 0.0, 1.96], [0.0, 5.545, 1.96], [3.921, 0.0, 1.96], [3.921, 5.545, 1.96], [5.881, 6.931, 1.96], [5.881, 1.386, 1.96], [1.96, 6.931, 1.96], [1.96, 1.386, 1.96], [1.96, 2.772, 3.921], [1.96, 8.317, 3.921], [5.881, 2.772, 3.921], [5.881, 8.317, 3.921], [0.0, 9.703, 3.921], [0.0, 4.158, 3.921], [3.921, 9.703, 3.921], [3.921, 4.158, 3.921], [3.895, 5.496, 5.918], [3.924, 0.064, 5.847], [-0.005, 5.481, 5.92], [0.013, 0.05, 5.857], [1.967, 1.448, 5.925], [1.942, 6.89, 5.865], [5.892, 1.434, 5.914], [5.872, 6.857, 5.841], [3.93, 9.662, 7.695], [-0.022, 9.681, 7.739], [5.885, 8.339, 7.69], [1.977, 8.338, 7.761], [-0.005, 4.152, 7.965], [3.914, 4.175, 7.961], [5.847, 2.771, 7.939], [1.954, 2.758, 7.978], [0.104, 5.805, 9.725], [1.839, 1.064, 9.705], [5.96, 7.123, 9.696], [7.62, 10.961, 9.732], [3.83, 10.853, 9.729], [5.655, 1.282, 9.816], [2.099, 7.092, 9.775], [4.08, 5.676, 9.856], [7.659, 9.829, 11.835], [1.796, 8.301, 11.876], [3.892, 9.844, 11.918], [5.856, 8.088, 11.917], [0.436, 5.246, 11.983], [4.928, 4.859, 11.974], [2.572, 3.872, 12.004], [5.401, 2.284, 12.018], [1.917, 1.534, 12.014], [7.72, 2.822, 12.286], [0.154, 7.612, 13.947], [3.728, 0.637, 14.036], [5.847, 9.673, 14.013], [2.285, 5.594, 14.08], [0.88, 10.736, 14.072], [5.14, 6.605, 14.097], [3.008, 8.646, 14.103], [4.374, 3.596, 14.201], [7.224, 4.563, 14.226], [6.553, 1.646, 14.248], [1.541, 2.623, 14.268], [7.533, 9.318, 15.161], [2.537, 10.339, 15.206], [6.796, 6.316, 15.241], [4.687, 8.318, 15.216], [1.803, 7.305, 15.219], [5.365, 0.235, 15.251], [3.938, 5.293, 15.314], [3.238, 2.257, 15.345], [1.083, 4.306, 15.355], [0.391, 1.252, 15.36], [6.063, 3.272, 15.408], [1.341, 8.987, 16.386], [6.36, 8.01, 16.391], [4.198, 9.986, 16.418], [7.043, 10.954, 16.432], [3.484, 6.997, 16.432], [0.626, 6.018, 16.443], [2.074, 0.879, 16.493], [5.602, 4.989, 16.528], [4.892, 1.89, 16.527], [2.764, 3.978, 16.531], [7.753, 2.937, 16.608], [4.458, 3.601, 18.516], [1.734, 2.567, 18.518], [6.6, 1.475, 18.514], [5.218, 6.764, 18.494], [2.304, 5.749, 18.502], [7.348, 4.763, 18.513], [5.874, 9.636, 18.49], [3.012, 8.667, 18.487], [0.19, 7.708, 18.488], [3.763, 0.522, 18.508], [0.871, 10.585, 18.493], [4.907, 1.919, 20.528], [2.058, 0.904, 20.536], [7.048, 10.983, 20.561], [5.619, 4.978, 20.517], [2.77, 3.965, 20.524], [7.761, 2.942, 20.481], [6.341, 7.994, 20.573], [3.487, 6.993, 20.554], [0.634, 5.992, 20.56], [4.197, 9.986, 20.562], [1.346, 8.987, 20.572], [3.233, 2.262, 21.648], [0.38, 1.256, 21.646], [5.372, 0.239, 21.674], [3.948, 5.298, 21.656], [1.09, 4.282, 21.641], [6.088, 3.275, 21.628], [4.662, 8.315, 21.692], [1.813, 7.312, 21.691], [6.796, 6.304, 21.676], [2.522, 10.324, 21.682], [7.514, 9.317, 21.699], [4.418, 3.61, 22.941], [1.561, 2.601, 22.938], [6.555, 1.596, 22.948], [5.13, 6.635, 22.98], [2.278, 5.625, 22.963], [7.264, 4.616, 22.946], [5.843, 9.657, 22.998], [2.991, 8.651, 22.992], [0.137, 7.644, 22.997], [3.703, 0.585, 22.965], [0.85, 10.667, 22.98], [4.884, 1.934, 24.248], [2.035, 0.928, 24.258], [7.026, 11.004, 24.282], [5.597, 4.946, 24.256], [2.744, 3.938, 24.243], [7.734, 2.937, 24.24], [6.313, 7.974, 24.31], [3.462, 6.962, 24.281], [0.606, 5.951, 24.268], [4.175, 9.994, 24.287], [1.318, 8.986, 24.297], [3.208, 2.271, 25.373], [0.358, 1.272, 25.374], [5.347, 0.27, 25.39], [3.916, 5.264, 25.379], [1.068, 4.263, 25.368], [6.058, 3.267, 25.365], [4.631, 8.303, 25.43], [1.786, 7.286, 25.401], [6.774, 6.271, 25.409], [2.498, 10.344, 25.398], [7.488, 9.327, 25.444], [4.378, 3.565, 27.452], [1.521, 2.602, 27.451], [6.53, 1.642, 27.446], [5.038, 6.499, 27.43], [2.204, 5.516, 27.445], [7.232, 4.494, 27.447], [5.702, 9.729, 27.422], [2.874, 8.658, 27.425], [0.115, 7.548, 27.423], [3.643, 0.637, 27.439], [0.828, 10.76, 27.429]]}, "structure_relaxed_in_r2scan": {"lattice_angstrom": [[7.841, 0.0, 0.0], [0.0, 11.089, 0.0], [-2.17, -0.428, 45.9]], "species": ["Ti", "Ti", "Ti", "Ti", "Ti", "Ti", "Ti", "Ti", "Ti", "Ti", "Ti", "C", "C", "C", "C", "C", "C", "C", "C", "C", "C", "C", "Ti", "Ti", "Ti", "Ti", "Ti", "Ti", "Ti", "Ti", "Ti", "Ti", "Ti", "Si", "Ge", "Si", "Ge", "Si", "Si", "Ge", "Ge", "Si", "Ge", "Ge", "Si", "Ge", "Si", "Ge", "Si", "Si", "Ge", "Si", "Ge", "Si", "Ge", "Si", "Ge", "Ge", "Si", "Si", "Si", "Si", "Si", "Ge", "Ge", "Ge", "Ge", "Si", "Si", "Si", "Si", "Ge", "Ge", "Ge", "Ge", "Si", "Si", "Si", "Si", "Ge", "Ge", "Ge", "Ge", "Si", "Si", "Si", "Si", "Ge", "Ge", "Ge", "Ge", "Si", "Si", "Si", "Si", "Ge", "Ge", "Ge", "Ge", "Si", "Si", "Si", "Si", "Ge", "Ge", "Ge", "Ge", "Si", "Si", "Si", "Si", "Ge", "Ge", "Ge", "Ge", "Ge", "Ge", "Si", "Si", "Ge", "Ge", "Si", "Si", "Si", "Ge", "Ge", "Si", "Si", "Ge", "Ge", "Si", "Ge", "Si", "Ge", "Si", "Ge", "Ge", "Ge", "Si", "Si", "Si", "Ti", "Ti", "Ti", "Ti", "Ti", "Ti", "Ti", "Ti", "Ti", "Ti", "Ti", "C", "C", "C", "C", "C", "C", "C", "C", "C", "C", "C", "Ti", "Ti", "Ti", "Ti", "Ti", "Ti", "Ti", "Ti", "Ti", "Ti", "Ti", "Si", "Si", "Si", "Si", "Si", "Si", "Si", "Si", "Si", "Si", "Si", "Ti", "Ti", "Ti", "Ti", "Ti", "Ti", "Ti", "Ti", "Ti", "Ti", "Ti", "C", "C", "C", "C", "C", "C", "C", "C", "C", "C", "C", "Ti", "Ti", "Ti", "Ti", "Ti", "Ti", "Ti", "Ti", "Ti", "Ti", "Ti", "C", "C", "C", "C", "C", "C", "C", "C", "C", "C", "C", "Ti", "Ti", "Ti", "Ti", "Ti", "Ti", "Ti", "Ti", "Ti", "Ti", "Ti", "Si", "Si", "Si", "Si", "Si", "Si", "Si", "Si", "Si", "Si", "Si"], "cartesian_positions_angstrom": [[1.834, 9.778, -16.536], [3.98, 7.716, -16.5], [6.809, 8.735, -16.517], [1.119, 6.678, -16.486], [4.68, 10.784, -16.464], [6.101, 5.688, -16.429], [7.516, 0.712, -16.444], [5.384, 2.7, -16.401], [3.243, 4.673, -16.385], [0.406, 3.688, -16.389], [2.532, 1.713, -16.407], [0.652, 8.396, -15.392], [3.517, 9.429, -15.344], [5.648, 7.395, -15.316], [6.343, 10.417, -15.309], [2.795, 6.37, -15.266], [4.915, 4.372, -15.21], [7.784, 5.364, -15.226], [1.344, 0.352, -15.274], [7.037, 2.362, -15.198], [4.198, 1.346, -15.222], [2.063, 3.362, -15.158], [2.326, 8.092, -14.261], [5.18, 9.047, -14.152], [0.208, 10.049, -14.238], [3.003, 11.066, -14.134], [6.575, 4.06, -14.049], [7.357, 7.08, -14.163], [4.474, 6.116, -14.073], [0.852, 2.0, -14.048], [5.853, 0.955, -14.057], [3.776, 3.001, -14.021], [1.611, 5.063, -14.026], [3.776, 7.921, -12.174], [7.282, 0.025, -12.082], [1.179, 7.434, -12.046], [1.745, 9.816, -12.075], [6.057, 7.209, -12.076], [5.808, 2.602, -11.961], [4.386, 10.385, -11.954], [3.856, 4.497, -11.92], [2.173, 2.576, -11.868], [0.172, 4.064, -11.854], [1.854, 6.748, -9.822], [3.895, 5.478, -9.747], [2.095, 1.448, -9.751], [4.086, 11.211, -9.736], [5.961, 6.697, -9.755], [7.859, 5.226, -9.704], [-0.033, 0.311, -9.79], [5.872, 1.709, -9.675], [1.936, 8.329, -7.982], [7.837, 9.756, -7.983], [5.94, 8.277, -7.926], [3.967, 9.644, -7.93], [2.014, 2.735, -7.742], [3.884, 4.2, -7.734], [0.041, 4.06, -7.675], [5.841, 2.875, -7.655], [0.001, -0.036, -5.919], [0.035, 5.582, -5.851], [3.931, -0.079, -5.912], [3.909, 5.623, -5.845], [5.91, 6.954, -5.903], [5.868, 1.332, -5.85], [1.957, 7.011, -5.927], [1.983, 1.315, -5.847], [1.96, 2.772, -3.921], [1.96, 8.317, -3.921], [5.881, 2.772, -3.921], [5.881, 8.317, -3.921], [0.0, 9.703, -3.921], [0.0, 4.158, -3.921], [3.921, 9.703, -3.921], [3.921, 4.158, -3.921], [3.921, 5.545, -1.96], [3.921, 0.0, -1.96], [0.0, 5.545, -1.96], [0.0, 0.0, -1.96], [1.96, 1.386, -1.96], [1.96, 6.931, -1.96], [5.881, 1.386, -1.96], [5.881, 6.931, -1.96], [5.881, 8.317, 0.0], [5.881, 2.772, 0.0], [1.96, 8.317, 0.0], [1.96, 2.772, 0.0], [3.921, 4.158, 0.0], [3.921, 9.703, 0.0], [0.0, 4.158, 0.0], [0.0, 9.703, 0.0], [0.0, 0.0, 1.96], [0.0, 5.545, 1.96], [3.921, 0.0, 1.96], [3.921, 5.545, 1.96], [5.881, 6.931, 1.96], [5.881, 1.386, 1.96], [1.96, 6.931, 1.96], [1.96, 1.386, 1.96], [1.96, 2.772, 3.921], [1.96, 8.317, 3.921], [5.881, 2.772, 3.921], [5.881, 8.317, 3.921], [0.0, 9.703, 3.921], [0.0, 4.158, 3.921], [3.921, 9.703, 3.921], [3.921, 4.158, 3.921], [3.894, 5.507, 5.912], [3.926, 0.064, 5.846], [-0.005, 5.484, 5.92], [0.018, 0.042, 5.859], [1.963, 1.442, 5.914], [1.936, 6.895, 5.865], [5.898, 1.424, 5.9], [5.874, 6.859, 5.841], [3.936, 9.67, 7.692], [-0.019, 9.689, 7.75], [5.888, 8.344, 7.684], [1.984, 8.344, 7.756], [-0.004, 4.156, 7.967], [3.916, 4.161, 7.934], [5.854, 2.771, 7.908], [1.95, 2.754, 7.959], [0.088, 5.821, 9.723], [1.843, 1.079, 9.71], [5.924, 7.131, 9.694], [7.62, 10.956, 9.755], [3.834, 10.853, 9.727], [5.659, 1.299, 9.799], [2.11, 7.083, 9.765], [4.081, 5.626, 9.845], [7.653, 9.79, 11.859], [1.803, 8.246, 11.872], [3.902, 9.876, 11.94], [5.807, 8.042, 11.941], [0.405, 5.304, 12.005], [4.936, 4.913, 12.004], [2.568, 3.922, 11.983], [5.416, 2.267, 12.001], [1.955, 1.542, 12.017], [7.719, 2.814, 12.239], [0.16, 7.624, 13.981], [3.715, 0.62, 14.048], [5.846, 9.662, 14.036], [2.292, 5.611, 14.086], [0.872, 10.718, 14.093], [5.151, 6.607, 14.116], [3.014, 8.621, 14.094], [4.371, 3.591, 14.172], [7.234, 4.567, 14.211], [6.565, 1.627, 14.222], [1.538, 2.621, 14.25], [7.531, 9.317, 15.185], [2.541, 10.322, 15.204], [6.806, 6.307, 15.243], [4.688, 8.318, 15.229], [1.808, 7.304, 15.227], [5.372, 0.231, 15.234], [3.944, 5.279, 15.292], [3.239, 2.252, 15.32], [1.091, 4.303, 15.334], [0.393, 1.245, 15.342], [6.065, 3.262, 15.36], [1.342, 8.979, 16.398], [6.358, 7.995, 16.406], [4.203, 9.982, 16.412], [7.042, 10.956, 16.438], [3.487, 6.98, 16.43], [0.64, 5.997, 16.443], [2.077, 0.884, 16.475], [5.606, 4.966, 16.498], [4.898, 1.888, 16.493], [2.77, 3.958, 16.509], [7.752, 2.928, 16.546], [4.474, 3.618, 18.517], [1.652, 2.586, 18.515], [6.6, 1.527, 18.515], [5.192, 6.709, 18.494], [2.338, 5.692, 18.503], [7.349, 4.696, 18.508], [5.875, 9.644, 18.493], [3.024, 8.67, 18.483], [0.202, 7.695, 18.491], [3.772, 0.539, 18.503], [0.878, 10.617, 18.491], [4.909, 1.914, 20.537], [2.056, 0.901, 20.533], [7.045, 10.98, 20.547], [5.626, 4.962, 20.533], [2.772, 3.949, 20.534], [7.76, 2.93, 20.521], [6.341, 7.978, 20.555], [3.489, 6.98, 20.549], [0.638, 5.972, 20.549], [4.198, 9.979, 20.549], [1.347, 8.98, 20.555], [3.233, 2.258, 21.65], [0.384, 1.25, 21.653], [5.373, 0.24, 21.668], [3.951, 5.291, 21.657], [1.095, 4.279, 21.652], [6.087, 3.271, 21.646], [4.666, 8.31, 21.678], [1.815, 7.306, 21.678], [6.803, 6.298, 21.67], [2.524, 10.322, 21.671], [7.516, 9.315, 21.68], [4.42, 3.606, 22.941], [1.568, 2.597, 22.939], [6.559, 1.59, 22.943], [5.134, 6.629, 22.96], [2.283, 5.622, 22.955], [7.272, 4.613, 22.944], [5.849, 9.654, 22.966], [2.996, 8.647, 22.965], [0.146, 7.64, 22.969], [3.707, 0.581, 22.95], [0.857, 10.663, 22.958], [4.89, 1.929, 24.23], [2.042, 0.924, 24.236], [7.033, 11.004, 24.247], [5.604, 4.945, 24.236], [2.75, 3.938, 24.228], [7.741, 2.934, 24.227], [6.321, 7.974, 24.266], [3.468, 6.962, 24.255], [0.613, 5.953, 24.247], [4.182, 9.994, 24.252], [1.329, 8.984, 24.259], [3.218, 2.268, 25.358], [0.369, 1.268, 25.356], [5.359, 0.264, 25.361], [3.926, 5.268, 25.361], [1.079, 4.267, 25.353], [6.066, 3.266, 25.35], [4.643, 8.308, 25.377], [1.794, 7.294, 25.376], [6.78, 6.278, 25.371], [2.508, 10.342, 25.368], [7.501, 9.33, 25.386], [4.393, 3.57, 27.422], [1.531, 2.594, 27.422], [6.531, 1.6, 27.418], [5.058, 6.552, 27.399], [2.219, 5.526, 27.415], [7.212, 4.526, 27.415], [5.761, 9.705, 27.387], [2.918, 8.663, 27.391], [0.097, 7.594, 27.393], [3.67, 0.623, 27.41], [0.83, 10.734, 27.4]]}}], "notes_on_the_results": {"notes": ["the search could add or remove atoms at the chemical potentials given, as if from a reservoir, and the interface energy includes what that gained; had the two crystals been their only source, with pure elements left over, the same cells would give 1.81 J/m², or less if those elements reacted in turn"]}, "run_times": ["structure search with the learned potential PET-MAD, 3 runs (189 to 251 atoms): 777 to 1,377 s each on 16 vCPUs (AMD EPYC, Intel Xeon).", "r²SCAN relaxation in our DFT code, 2 runs (189 to 234 atoms): 437 to 566 s each on 16 vCPUs (AMD EPYC).", "r²SCAN single point in our DFT code (234 atoms): 413 s on 60 vCPUs (AMD EPYC).", "r²SCAN single point in our DFT code (189 atoms): 251 s on 16 vCPUs (AMD EPYC).", "r²SCAN relaxation in our DFT code (251 atoms): 473 s on 60 vCPUs (Intel Xeon).", "r²SCAN single point in our DFT code (251 atoms): 199 s on 60 vCPUs (Intel Xeon)."]}